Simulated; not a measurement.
{"formula": "Na3ReO4(OH)2", "space_group": "P2_1/m", "property": "relaxed structure and formation energy", "method": {"name": "r²SCAN", "program": "dft", "known_error": "On oxides and halides in our tests, it missed measured formation enthalpies by 0.07 eV per atom and volumes by 1% on average. Its competing phases and elements may have used any of our builds. Put on one zero, their energies agreed within 0.13 meV per atom in nine of ten, but about one magnetic run in fifty ended in another state."}, "notes": ["A learned potential took the relaxation's first steps, and DFT finished it. No distortion of lower symmetry was looked for, except any that an order of spins or orbitals brings, so the crystal may be unstable against one.", "The values with spin–orbit coupling rest on a further run, with no atom moved. All the others leave it out.", "The hull is built from a list of measured and predicted phases of these elements, in the same method. Most of those were relaxed by a learned potential and then loosely by DFT, which in a few left the potential's cell as it was.", "In our tests the cohesive energies of 22 transition metals missed by 0.4 eV per atom on average, and a compound carries its elements' errors in proportion.", "A label such as Na1 counts that element's sites, in the structure's order.", "The formation energy is relative to bcc Na, hcp Re, O₂ molecules and H₂ molecules.", "Our list of phases has no other structure of this formula, so none was compared.", "The gap in r²SCAN is typically 20 to 30% too narrow, by our tests."], "structure": {"cell": {"a": 5.736, "b": 9.235, "c": 5.844, "beta": 117.02}, "sites": [["Na", "2e", 0.0367, 0.25, 0.4907], ["Na", "4f", 0.4467, 0.0784, 0.2542], ["Re", "2e", 0.7767, 0.25, 0.8807], ["O", "2e", 0.1267, 0.25, 0.0152], ["O", "2e", 0.4659, 0.25, 0.5994], ["O", "4f", 0.1761, 0.5846, 0.3595], ["O", "4f", 0.2654, 0.6076, 0.9379], ["H", "4f", 0.0127, 0.5337, 0.2614]], "relaxed_in": "r²SCAN", "before_relaxation": {"source": "a guess, made by putting other elements into another crystal's structure, and relaxing or resizing it with learned potentials", "space_group": "P2_1/m", "cell": {"a": 5.725, "b": 9.355, "c": 5.884, "beta": 117.51}, "sites": [["Na", "2e", 0.028, 0.25, 0.4884], ["Na", "4f", 0.4447, 0.0779, 0.2553], ["Re", "2e", 0.7709, 0.25, 0.8816], ["O", "2e", 0.1225, 0.25, 0.0179], ["O", "2e", 0.4607, 0.25, 0.597], ["O", "4f", 0.18, 0.5855, 0.3567], ["O", "4f", 0.2714, 0.6093, 0.9383], ["H", "4f", 0.016, 0.5348, 0.2593]]}}, "values": {"formation_energy_eV_per_atom": -1.733, "energy_above_hull_meV_per_atom": 0, "cohesive_energy_eV_per_atom": 4.44, "band_gap_eV": 3.2, "gap_is_direct": false, "least_direct_gap_eV": 3.22, "density_g_per_cm3": 4.25, "volume_Å3_per_atom": 11.49, "magnetic_order": "none", "formation_energy_with_spin_orbit_eV_per_atom": -1.727, "band_gap_with_spin_orbit_eV": 3.16, "least_direct_gap_with_spin_orbit_eV": 3.18, "dimensions_of_bonding": 3, "is_polar": false, "nearest_neighbours_Å": {"O–H": 0.97, "Re–O": 1.77, "Na–O": 2.25}, "neighbours": {"Na1": "6 O (3 at 2.25 to 2.36 and 3 at 2.66 to 2.87 Å) [1 more O at 3.05 Å]", "Na2": "6 O at 2.31 to 2.53 Å [1 more O at 3.13 Å]", "Re": "6 O (2 at 1.77, 2 at 1.79 and 2 at 2.17 Å) [ReO₆ octahedron, uneven bonds, angles 77 to 101°]", "O1": "1 Re at 1.79 Å and 3 Na (2 at 2.35 and 1 at 2.87 Å)", "O2": "1 Re at 1.79 Å and 3 Na (1 at 2.25 and 2 at 2.53 Å)", "O3": "1 H at 0.97 Å, 1 Re at 2.17 Å and 3 Na (1 at 2.31, 1 at 2.36 and 1 at 2.43 Å)", "O4": "1 Re at 1.77 Å and 3 Na (1 at 2.39, 1 at 2.40 and 1 at 2.66 Å)", "H": "1 O at 0.97 Å, facing 1 O at 1.98 Å (O–H···O 166°)"}, "shortest_distances_of_other_pairs_Å": {"Na–Na": 3.02, "Na–Re": 3.18}, "lowest_mixture_of_other_formulas": [{"formula": "Na3ReO5", "space_group": "P3_121", "share_of_atoms": 0.5, "formation_energy_eV_per_atom": -1.944, "structure_is_from": "the Materials Project"}, {"formula": "NaOH·H2O", "space_group": "Pbca", "share_of_atoms": 0.333, "formation_energy_eV_per_atom": -1.269, "structure_is_from": "the Materials Project"}, {"formula": "NaReO4", "space_group": "I4_1/a", "share_of_atoms": 0.167, "formation_energy_eV_per_atom": -1.983, "structure_is_from": "the Materials Project"}], "energy_above_that_mixture_meV_per_atom": -7}, "notes_on_the_results": {"notes": ["Through its 6 O, Na1 shares a face with 1 Re, edges with 2 Na and 1 Re, and corners with 8 Na (Na–O–Na 97 to 173°) and 1 Re. Through its 6 O, Na2 shares edges with 4 Na and 2 Re, and corners with 4 Na (Na–O–Na 97 to 173°) and 2 Re. Through its 6 O, Re shares a face with 1 Na, edges with 5 Na, and corners with 5 Na.", "The relaxed crystal is itself among the listed phases, one built by analogy with a form of Na₃OsO₆H₂.", "No moments survive from a start with parallel spins.", "The band gap is indirect, from the zone-boundary point k = (0, 0.5, 0) to a point near k = (0.5, 0.39, 0). The least direct gap lies at a point near k = (0.32, 0, −0.03). Here k is in the reciprocal axes of the conventional cell."]}, "run_times": {"relaxation_and_ground_state": ["The learned potential PET-MAD, first guess at the structure, which DFT may not use (24 atoms): 17 s on 4 vCPUs (AMD EPYC).", "r²SCAN single point, 2 runs (24 atoms): 14 s (24 k-points) and 41 s (32 k-points, spin-polarised) on 4 vCPUs (Intel Xeon).", "r²SCAN single point (24 atoms, 144 k-points): 17 s on 16 vCPUs (Intel Xeon).", "r²SCAN relaxation (24 atoms, 32 k-points, 8 steps): 14 s on 16 vCPUs (Intel Xeon).", "r²SCAN single point with band energies, 2 runs (24 atoms, 32 k-points): 10 s (bands at 47 k-points) and 11 s (bands at 90 k-points) on 16 vCPUs (Intel Xeon).", "r²SCAN single point with band energies (24 atoms, 32 k-points, bands at 19 k-points): 37 s on 4 vCPUs (Intel Xeon).", "r²SCAN+SOC single point with band energies (24 atoms, 24 k-points, bands at 14 k-points): 12 s on 16 vCPUs (Intel Xeon).", "Together these used 24 vCPU-minutes."]}}